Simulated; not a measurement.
{"formula": "Al3BC", "space_group": "P6_3/mmc", "property": "infrared spectrum", "method": {"name": "r²SCAN, from the harmonic vibrations at Γ and the Born charges", "program": "dft", "known_error": "In our tests of r²SCAN on 200 measured infrared and Raman lines of 41 crystals, half of the frequencies were within 1.6% and nine in ten within 7%, soft ones worst, but no intensity was compared with a measurement."}, "notes": ["By symmetry, the optical modes are A1g + E1g + 3E2g, seen in Raman spectra alone; 3A2u + 3E1u, seen in infrared spectra alone; and 3B1g + 2B2u + 2E2u, seen in neither.", "Only a few kinds of bond are examined in naming a mode's motion, so it may also stretch others.", "The lines are at their harmonic, transverse frequencies. Stability away from Γ wasn't calculated. Intensities are areas, averaged over directions and for a mole of the formula as it's written. A relative one has the largest as 100, and is null where symmetry forbids the line. Brackets give the direction of the field that is absorbed. Only the main shares of the kinetic energy are given."], "caution": "The crystal's structure or ground state is in some doubt; see the notes after the results.", "values": {"infrared_active_lines": 6, "strongest_line_cm-1": 608, "its_intensity_km_per_mol": 3730, "total_intensity_km_per_mol": 9451, "highest_polar_longitudinal_frequency_cm-1": 831, "lines": [{"frequency_cm-1": 80, "symmetry": "A2u (∥ c)", "relative_intensity": 43, "raman_active": false, "kinetic_energy": "Al 74%, B 22%"}, {"frequency_cm-1": 167, "symmetry": "E2u", "relative_intensity": null, "raman_active": false, "kinetic_energy": "Al 85%, B 15%"}, {"frequency_cm-1": 187, "symmetry": "E2g", "relative_intensity": null, "raman_active": true, "kinetic_energy": "Al 73%, C 27%"}, {"frequency_cm-1": 217, "symmetry": "B1g", "relative_intensity": null, "raman_active": false, "kinetic_energy": "Al 94%"}, {"frequency_cm-1": 240, "symmetry": "E1u (⊥ c)", "relative_intensity": 0, "raman_active": false, "kinetic_energy": "Al 78%, C 17%"}, {"frequency_cm-1": 289, "symmetry": "B2u", "relative_intensity": null, "raman_active": false, "kinetic_energy": "Al 73%, B 27%"}, {"frequency_cm-1": 364, "symmetry": "E1g", "relative_intensity": null, "raman_active": true, "kinetic_energy": "Al 100%"}, {"frequency_cm-1": 365, "symmetry": "E2g", "relative_intensity": null, "raman_active": true, "kinetic_energy": "Al 99%"}, {"frequency_cm-1": 431, "symmetry": "B1g", "relative_intensity": null, "raman_active": false, "kinetic_energy": "Al 85%"}, {"frequency_cm-1": 520, "symmetry": "A2u (∥ c)", "relative_intensity": 31, "raman_active": false, "kinetic_energy": "B 59%, Al 40%"}, {"frequency_cm-1": 528, "symmetry": "A1g", "relative_intensity": null, "raman_active": true, "kinetic_energy": "Al 100%"}, {"frequency_cm-1": 602, "symmetry": "B2u", "relative_intensity": null, "raman_active": false, "kinetic_energy": "B 73%, Al 27%"}, {"frequency_cm-1": 606, "symmetry": "E2u", "relative_intensity": null, "raman_active": false, "kinetic_energy": "B 85%, Al 15%"}, {"frequency_cm-1": 608, "symmetry": "E1u (⊥ c)", "relative_intensity": 100, "raman_active": false, "kinetic_energy": "B 84%, Al 16%"}, {"frequency_cm-1": 661, "symmetry": "E1u (⊥ c)", "relative_intensity": 40, "raman_active": false, "kinetic_energy": "C 72%, Al 28%", "motion": "stretches Al–C"}, {"frequency_cm-1": 661, "symmetry": "E2g", "relative_intensity": null, "raman_active": true, "kinetic_energy": "C 72%, Al 28%", "motion": "stretches Al–C"}, {"frequency_cm-1": 738, "symmetry": "A2u (∥ c)", "relative_intensity": 40, "raman_active": false, "kinetic_energy": "C 84%", "motion": "stretches Al–C"}, {"frequency_cm-1": 850, "symmetry": "B1g", "relative_intensity": null, "raman_active": false, "kinetic_energy": "C 80%, Al 20%", "motion": "stretches Al–C"}]}, "structure": {"cell": {"a": 3.486, "c": 11.474}, "sites": [["Al", "2b", 0, 0, 0.25], ["Al", "4f", "1/3", "2/3", 0.0757], ["B", "2a", 0, 0, 0], ["C", "2c", "1/3", "2/3", 0.25]], "relaxed_in": "r²SCAN", "starting_structure": "a calculated one from the Materials Project"}, "ground_state": {"method": "r²SCAN", "program": "dft", "energy_above_hull_meV_per_atom": 8, "magnetic_order": "none"}, "notes_on_the_results": {"notes": ["The Born charges, as means over directions and each element's atoms, are 2.46 for Al, −3.84 for B and −3.55 for C. A line's dipole needn't follow from the mean Born charges, since their principal values run from 2.22 to 4.18 for Al and from −5.07 to −2.80 for C.", "The remaining notes are on the crystal's structure and ground state.", "The crystal lies 8 meV per atom above another structure of this formula, one from our own calculations in space group Pnma.", "At its size, the gap in r²SCAN is typically 20 to 40% too narrow, by our tests, and can be under half the real one."]}, "run_times": {"this_property": ["r²SCAN DFPT Γ-point phonons, permittivity and Born charges with their ground state (10 atoms, 192 k-points, 484-point k-mesh for the density and further k-points of its own for the field's response): 22 s on 16 vCPUs (AMD EPYC).", "r²SCAN DFPT Γ-point phonons with their ground state (10 atoms, 576 k-points): 24 s on 16 vCPUs (AMD EPYC).", "Together these used 12 vCPU-minutes."]}}